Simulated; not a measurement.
{"formula": "SrCa8As6", "space_group": "R-3", "property": "point defect", "of": {"defect": "La on Ca's site", "site": ["Ca", "6c", 0, 0, 0.333]}, "method": {"name": "r²SCAN+rVV10 supercell at one k-point, searched from several starting structures in PBEsol, corrected for its size, and set against HSE06's band edges", "program": "VASP 6.6.1, with our DFT code for the band edges and the permittivity, and pydefect 0.10.1 for the correction"}, "notes": ["Charges from +1 to −1 were calculated, in a supercell of 60 atoms whose images lie 12.0 Å apart. There, at one mean-value k-point, away from Γ, VASP relaxed twelve defect structures with PBEsol, and then, with r²SCAN+rVV10, the best at each charge that the defect held. A relaxation stops, often at its first step in the second functional, once it is predicted to gain under 4 meV more in the first or 8 meV in the second, and that gain is counted. One that runs out of steps may have up to 50 meV left. The size correction (after Kumagai and Oba) uses a static permittivity of 12.7 to 16.7 by axis. Of two sites it is on the one that is lowest at a charge of +1, by 0.41 eV in PBEsol. Its other charges were started only there, and on another site its levels may differ.", "Only the nearest neighbours are listed, so longer bonds may be left out.", "The remaining notes are on the crystal's structure and ground state.", "The gap in r²SCAN+rVV10 is typically 20 to 30% too narrow, by our tests."], "caution": "Some of these results are doubtful; see the notes after them.", "values": {"host_band_gap_eV": 2.05, "stable_charges": [1, 0], "further_charges_may_be_stable": true, "transition_levels": [{"charges": "+1/0", "above_valence_band_eV": null, "below_conduction_band_eV": null}], "formation_energy_with_fermi_level_at_valence_band_top_eV": {"+1": -0.86, "0": null}, "formation_energy_with_fermi_level_in_mid_gap_eV": 0.16, "growth_for_these_energies": {"favours_the_defect": "most", "chemical_potentials_from_elements_at_0_K_eV": {"La": -0.98, "Ca": -0.46}, "in_equilibrium_with": ["the phases into which the crystal would decompose, in its place", "solid Ca₃As₂ from our own calculations", "solid Ca₅As₃ from the Materials Project", "solid Ca₃LaAs₃ from Alexandria"]}, "unpaired_electrons": {"+1": 0, "0": 1}}, "structure": {"cell": {"a": 8.282, "c": 21.805}, "sites": [["Sr", "3a", 0, 0, 0], ["Ca", "6c", 0, 0, 0.333], ["Ca", "18f", 0.0006, 0.335, 0.7816], ["As", "18f", 0.0008, 0.3375, 0.9224]], "relaxed_in": "r²SCAN+rVV10", "starting_structure": "a calculated one from the Alexandria database"}, "ground_state": {"method": "r²SCAN+rVV10", "program": "our DFT code", "energy_above_hull_meV_per_atom": 20, "magnetic_order": "none"}, "notes_on_the_results": {"notes": ["Aligned by the mean electrostatic potential, HSE06's valence-band top lies 0.16 eV below r²SCAN+rVV10's, and its conduction-band bottom 0.19 eV above r²SCAN+rVV10's, whose gap is 1.69 eV with the supercell's settings. Unless it is said below, a deep level stays put while those edges move, so its depth changes by that edge's shift.", "At a charge of 0 the electron has a wide orbital made of the band's own states, so that electron's energy is counted from the conduction-band bottom, and moves with it from r²SCAN to HSE06.", "At a charge of +1, it has 6 As at 3.17 Å and 6 Ca at 3.82 Å, where Ca had 6 As at 3.22 Å and 6 Ca at 3.73 Å. At a charge of 0, with one unpaired electron and 33% of the atoms' spin on one La, it has 6 As at 3.17 to 3.20 Å and 6 Ca at 3.82 Å, where Ca had 6 As at 3.22 Å and 6 Ca at 3.73 Å.", "These energies put the crystal 20 meV per atom above its competing phases of other formulas, which is within the functional's error, so it is taken as level with them, which narrows the chemical potentials' range or fixes them.", "The following capture's numbers are only for information, and aren't settled, since the energy of one of its two charges isn't. At a charge of 0 the defect can capture a hole from the valence-band top, which frees 1.89 eV. The atoms then move, by 1.2 amu^½ Å in mass-weighted distance, and give 0.13 eV to phonons, so the emission peaks at 1.76 eV. Of that relaxation, 0.10 eV is the correction for the cell's size, mostly for the ions' polarisation beyond it. The motion and its forces are only those within the cell. They relax too little within the cell for the phonons' energy to be told from noise, but by a classical estimate the band is 0.19 eV wide at half its height at 300 K. As it came, that energy is 23 meV, for a Huang–Rhys factor of 5.7, which is only for information. The two states' parabolas cross 6.0 eV up, which is the classical barrier to capture without light. Any error in HSE06's gap passes into these energies.", "Where La has a partly filled d or f shell, its levels are less sure, since r²SCAN misplaces such a shell. At a charge of −1 the extra electrons spread widely from each of the search's usual starting structures that settled in PBEsol, whose conduction band lies too low. So four distorted starting structures were relaxed again at a k-point where that band lies 0.08 eV higher. None gave a settled structure with those electrons localised in the gap. A DX centre isn't ruled out.", "At a charge of 0 the electron settles on La, whose empty 4f levels r²SCAN puts too low, so that charge's energy and levels aren't settled.", "These numbers aren't settled, and are only for information. With the Fermi level at the valence-band top, the formation energy came out at 1.03 eV at a charge of 0. Counted from the valence-band top, the runs put the level (+1/0) at 1.89 eV.", "With the Fermi level at the valence-band top, the formation energy is 3.11 eV at a charge of −1. By these runs that charge is never stable, and in a larger cell the defect may not keep it.", "With the Fermi level less than 0.86 eV above the valence-band top its energy is below zero, so it would form until it had pushed the Fermi level back."], "on_the_method": {"known_error": "Twenty donors' levels were 0.15 eV from measured ones on average, but the seven deeper than 0.1 eV were 0.4 off and the worst 1.4; formation energies were 0.5 eV off for Schottky and Frenkel pairs, nearly all in halides, and a like calculation of neutral oxygen vacancies was 0.8 eV off."}}, "run_times": {"this_property": ["Our DFT code, r²SCAN single point, 2 runs (15 atoms): 11 s (3×3×3 k-mesh) and 18 s (98 k-points) on 4 vCPUs (AMD EPYC).", "Our DFT code, r²SCAN single point with band energies, 2 runs (15 atoms, 3×3×3 k-mesh): 10 s (bands at 31 k-points) and 11 s (bands at 44 k-points) on 16 vCPUs (AMD EPYC).", "Our DFT code, r²SCAN single point with band energies (15 atoms, 3×3×3 k-mesh, bands at 7 k-points): 15 s on 4 vCPUs (AMD EPYC).", "Our DFT code, HSE06 single point with band energies (15 atoms, 3×3×3 k-mesh, bands at 4 k-points): 1.8 min on 16 vCPUs (AMD EPYC).", "Our DFT code, r²SCAN single point with band energies (15 atoms, 4×4×4 k-mesh, bands at 4 k-points): 9 s on 4 vCPUs (AMD EPYC).", "Our DFT code, r²SCAN DFPT Γ-point phonons, permittivity and Born charges with their ground state (15 atoms, 50 k-points, further k-points of its own for the field's response): 70 s on 16 vCPUs (Intel Xeon).", "pydefect, finite-size charge corrections, 14 runs: 2 to 4 s each on 4 vCPUs, summing to 36 s.", "Its runs, timed or not, include those on the perfect crystal, and any on an element, but not those behind its hull of competing phases."]}}